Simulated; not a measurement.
{"property": "adsorption energy", "adsorbate": "TaCl5", "adsorbate_name": "tantalum pentachloride", "adsorbate_formula": "Cl5Ta", "surface": "α-quartz SiO₂(0001) with 9.7 geminal silanols per nm²", "series": ["Adsorption of compounds of Ta on α-quartz SiO₂(0001) with 9.7 geminal silanols per nm², changing the ligands", "Adsorption of the compounds MCl5 on α-quartz SiO₂(0001) with 9.7 geminal silanols per nm², changing the central atom M", "Adsorption of TaCl5 on hydroxylated SiO₂, changing its form and face"], "definition": "The energy of the slab with one adsorbate, less those of the relaxed clean slab and the free adsorbate, so that a negative one means binding. It has no zero-point, thermal or spin–orbit term.", "method": "Plane-wave PAW DFT, with a dipole correction and Gaussian smearing of 0.01 eV, extrapolated to none. r²SCAN+rVV10 relaxed the slabs at a cutoff of 570 eV with the Γ point. rev-vdW-DF2, RPBE-D3, HSE06-D3 and ωB97M-V are self-consistent single points on those structures, at 510 eV (570 for ωB97M-V). D3 is the dftd3 library's, with zero damping for RPBE and Becke–Johnson damping for HSE06. The free adsorbate is in a box, at Γ. The DFT code's cutoffs are the middle of a smooth edge, and its single points have its search for lower electronic states. The slab's runs have no spin, and that with the adsorbate was tested for a magnetic state.", "slab": "The slab was cut from the bulk crystal, with five planes of Si. Its lowest layers are held at the bulk's places, and their cut bonds are capped with OH. Its top was annealed with the learned potential PET-MAD-S 1.6, and r²SCAN+rVV10 then chose among several forms. Its cell has 35 Si, 84 O and 28 H, and one adsorbate on one side, which is 0.70 per nm².", "search": "The learned potential PET-MAD with D3 and another learned potential proposed poses from 208 starts and 48 further moves. DFT took a few steps in 10 trials, and went on to relax 4. The search was for the whole molecule, and didn't look for its reactions, whose products may lie much lower. Starts were put in contact, so a barrier may lie between the gas and a structure here.", "known_errors": "Against 14 measured energies of small molecules on hydroxylated silica, r²SCAN+rVV10 failed our check. It missed them by 0.51 eV on average (95% of their mean), mostly binding too strongly, and changes between like cases by 0.30 eV (326%). The other methods' errors in the energies were 83% in rev-vdW-DF2, 78% in RPBE-D3, 101% in HSE06-D3 and 93% in ωB97M-V. All but one of those cases set a powder against the best site of a small patch of glass, which has deep hollows and strained Si. They leave out additions across a Si–O bond, by a rule made after the first results. On quartz, the one crystal, r²SCAN+rVV10's error was 5%. None of those adsorbates had Cl or Ta. In 76 adsorptions of molecules on silicon and, less often, its oxide and nitride, mostly weak ones, the mean differences from our values corrected to CCSD(T) were 8% (0.05 eV) for r²SCAN+rVV10, 10% for rev-vdW-DF2, 12% for ωB97M-V, 15% for RPBE-D3 and 17% for HSE06-D3. In 70 random cases, two searches that were at least as thorough as this one differed by over 0.05 eV in five (by up to 1.2 eV, or about 50%), and in a sixth only one of them found a minimum with the molecule whole. So a lower structure is missed in a few per cent or more. In 25 cases, 1.3 to 2 times the area moved the energy by 0.02 eV on average (1%), and 0.19 at most. In 27 cases on nine crystalline faces, a slab half as thick again moved it by 0.01 eV on average (1%) and 0.08 at most, but on rutile TiO₂(110) the thickness moved it by up to 0.3 eV (12%).", "adsorption_energy_eV": {"r²SCAN+rVV10": -1.03, "rev-vdW-DF2": -0.8, "RPBE-D3": -0.76, "HSE06-D3": -1.04, "ωB97M-V": -1.09}, "agreement": "The 5 functionals agree on the sign. They span 0.33 eV, or 32% of r²SCAN+rVV10's value.", "log10_of_the_desorption_rate_per_s": {"about": "Only an estimate, which takes the binding energy for the barrier. Its prefactor of 1e16 per second is assumed, and could be off by two or three powers of ten. Each 0.1 eV of error in the energy is about another, and r²SCAN+rVV10 mostly binds too strongly, so the true rate is probably higher, and may lie outside the range. A reaction may come first.", "150 °C": {"r²SCAN+rVV10": 4, "range_over_the_functionals": [3, 7]}, "300 °C": {"r²SCAN+rVV10": 7, "range_over_the_functionals": [6, 9]}}, "in_r²SCAN+rVV10": {"geometry": {"about": "A bond here is a distance within 0.4 Å of the sum of two covalent radii, or 0.3 Å with H.", "binding": "Its Ta is bonded to 1 O of the surface. It accepts 1 hydrogen bond.", "bonds_to_the_surface": {"adsorbate Ta (which had bonds to 5 Cl) to surface O (which had bonds to 1 H and 1 Si)": {"ang": [2.28], "bond_index_ICOBI": [0.31]}}, "hydrogen_bonds_ang": [{"surface O–H···Cl": 2.17}], "height_of_its_lowest_Cl_over_the_outermost_O_ang": 1.95, "its_most_changed_bonds_free_and_adsorbed_ang": {"Ta–Cl": [[2.267, 2.343], [2.319, 2.379], [2.267, 2.311], [2.267, 2.255]]}, "largest_move_in_the_slab_but_for_H_ang": {"O": 0.66}, "shortest_distance_to_its_periodic_images_ang": 8.25}, "parts_of_the_energy_eV": {"straining_the_slab": 0.41, "straining_the_adsorbate": 0.46, "joining_the_two_in_those_shapes": -1.9}, "rVV10's_term_within_the_whole_eV": -0.44, "bader_charges_e": {"net_on_the_adsorbate's_atoms": -0.04, "at_its_closest_bonds_before_and_after": {"adsorbate Ta (which had bonds to 5 Cl)": [2.56, 2.65], "surface O (which had bonds to 1 H and 1 Si)": [-1.47, -1.47]}}, "dipole_of_the_free_adsorbate_debye": 0.01, "shift_of_the_vacuum_level_on_adsorption_eV": 0.22, "vibrations": {"about": "Harmonic and unscaled. The slab is fixed but for atoms bonded to the adsorbate (unless 6.5 or more times as heavy as their partner), so some modes are partly the slab's. The zero-point change is with all of it fixed. The adsorbed list has only modes with over 12% of their kinetic energy on the adsorbate, so it may lack the Ta–O stretching against the surface, in which mostly the slab's lighter atom moves. Modes against the surface are rough, and those under 100 cm⁻¹ aren't listed.", "free_per_cm": [406, 405, 405, 365, 332, 188, 187, 167, 141, 141], "adsorbed_per_cm": [406, 377, 356, 340, 307, 194, 167, 161, 153, 143, 133, 108], "change_of_zero_point_energy_on_adsorption_eV": 0.02}, "other_relaxed_structures": [{"binding": "No atom of it is within bonding distance of the surface, and it has no ordinary hydrogen bond.", "energy_from_the_same_zero_eV": -0.48}], "structure": {"about": "In Å, from the slab's nearest atom, with z along the outward normal.", "cell_ang": [[12.878, 0.0, 0.0], [-6.439, 11.153, 0.0], [0.0, 0.0, 30.0]], "adsorbate": ["Ta -0.09 -2.63 2.07", "Cl 1.91 -1.60 1.42", "Cl 0.08 -2.20 4.28", "Cl -2.10 -3.76 2.10", "Cl 1.01 -4.66 2.13", "Cl -1.29 -0.63 1.64"], "nearest_atoms_of_the_slab": ["H 0.00 0.00 0.00", "O -0.30 -2.82 -0.19", "H -1.26 -2.78 -0.44", "H 1.18 -5.36 -0.60", "H -3.50 -3.65 -0.54", "H 2.52 0.78 -0.34", "O 0.47 0.44 -0.73", "O 1.59 -4.54 -0.95", "O -3.06 -2.82 -0.82", "O 1.84 -2.20 -1.86", "H 3.44 -4.02 -0.38", "H 4.71 -2.04 -0.45", "O 0.74 -7.05 -0.38", "O -3.90 -5.41 -0.41", "Si 0.72 -3.27 -1.44", "O 3.47 0.99 -0.37", "H -2.11 2.38 -0.40", "H -0.22 -7.21 -0.38", "O 4.39 -3.81 -0.39", "O -2.63 -0.60 -1.91", "O -1.16 2.59 -0.40", "O 5.12 -1.18 -0.66"]}}, "orbital_levels_from_the_vacuum_eV": {"about": "A thin slab's edges differ from a thick crystal's, and may be those of either face. An empty level within 1.2 eV of the vacuum is left out.", "r²SCAN+rVV10": {"clean_slab_over_the_whole_zone": {"highest_filled": -8.37, "lowest_empty": -1.91}, "free_adsorbate": {"highest_filled": -8.12, "lowest_empty": -4.33}, "with_the_adsorbate_on_the_mesh": {"highest_filled": -7.95, "lowest_empty": -4.41, "shares_of_those_on_the_adsorbate": [0.96, 0.96]}}, "HSE06": {"clean_slab_over_the_whole_zone": {"highest_filled": -9.29, "lowest_empty": -1.64}, "free_adsorbate": {"highest_filled": -8.75, "lowest_empty": -4.07}, "with_the_adsorbate_on_the_mesh": {"highest_filled": -8.56, "lowest_empty": -4.12, "shares_of_those_on_the_adsorbate": [0.97, 0.96]}}}, "runs_below": "They are those on the slab with its adsorbate, and any that ran out of memory. The references' had like inputs, and are left out with their warnings. The first steps were stopped after six on purpose, which the DFT code can call a failure.", "run_times": ["relaxations with a learned potential, and not DFT (153 atoms): 19 s on one shared H100.", "search for poses with the learned potential PET-MAD-S 1.6.0 and D3 (153 atoms): 2,383 s on 16 vCPUs (AMD EPYC).", "r²SCAN+rVV10 first steps from several poses in the DFT code, 3 runs (153 atoms): 207 to 508 s each on 8 vCPUs (AMD EPYC).", "r²SCAN+rVV10 relaxation, 3 runs (153 atoms): 47 to 279 s each on 8 vCPUs (AMD EPYC).", "r²SCAN+rVV10 forces at displaced structures, for vibrations, in the DFT code (153 atoms): 1,827 s on 8 vCPUs (AMD EPYC).", "r²SCAN+rVV10 single point, 2 runs (153 atoms): 232 to 385 s each on 8 vCPUs (AMD EPYC).", "rev-vdW-DF2 and RPBE single points (153 atoms): 37 s on 8 vCPUs (AMD EPYC).", "HSE06 single point (153 atoms): 19 s on one H200.", "ωB97M-V single point (153 atoms): 22 s on one H200."]}